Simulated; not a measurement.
{"material": "amorphous Al₇₄Hf₁₃Mg₁₃ oxide", "family": "amorphous high-κ oxides", "design": {"base": "Al", "second": "Hf", "second_percent": 13, "third": "Mg", "third_percent": 13, "fourth": null, "fourth_percent": 0, "nitrogen": 0}, "nominal_atomic_percent": {"Al": 29.6, "Hf": 5.2, "Mg": 5.2, "O": 60.0}, "method": "One cell of this glass, which learned potentials quenched from the melt and DFT then relaxed. One cell's values scatter about the glass's. Springs kept the hot anions from pairing. So fast a quench leaves more disorder than a real glass has, and the composition may really crystallise or unmix. VASP then calculated the cells in r²SCAN+rVV10 at one k-point, without spin. A cell counts as relaxed if no force is over 0.15 eV/Å. A learned potential proposes how the ions follow a strain or a field, and directions in which it slides are pinned. That can leave one cell's modulus a fifth too high. The moduli are Voigt's averages, an upper bound. Neighbours are counted within 1.32 times the cation's usual distance to its three nearest anions, and their means are over the cations. The mean bond length averages each kind of bond's median. The formation energy is from the elements' crystals and molecules, whose runs had their own cutoff and k-meshes, with no correction. The electrons' responses are plain r²SCAN's. The spectrum is of independent electrons on a finer mesh, with the empty bands raised by HSE06's shift. Tauc's line is fitted where α is 30,000 to 200,000 per cm, and no gap is given where it ends well below the cells' lowest transitions. The index is at 633 nm, from ε∞ in a finite field, with that spectrum's dispersion.", "check_against_measurements": {"summary": "Against measurements on dense films and bulk glasses of oxides and oxynitrides, this method's mean error, and its root-mean-square error in a change, were: density 1% low and 5% (45 cases); Young's modulus 18% low and 21% (29 cases); index 1% high and 3% (34 cases); dielectric constant κ 3% low and 37% (76 cases); Tauc gap 13% low and 23% (31 cases, and 1 with no value). Over amorphous materials of all sorts, they were 1% high and 2% for 50 bond lengths, and 1% high and 13% for 53 coordination numbers. No formation energy or thermal conductivity was compared.", "properties": {"density": {"bar": "met", "least_change_taken_as_resolved": "12%"}, "Young's modulus": {"bar": "missed, with an error in a change of 21% (23% among films), against a bar of 11% and 64% for predicting no change", "least_change_taken_as_resolved": "26%"}, "refractive index": {"bar": "missed, with an error in a change of 4.1% among films, against a bar of 3.5% and 19% for predicting no change", "least_change_taken_as_resolved": "7%"}, "dielectric constant κ": {"bar": "missed, with an error in a change of 37% (45% among films), against a bar of 15% and 90% for predicting no change", "least_change_taken_as_resolved": "57%"}, "Tauc gap": {"bar": "missed, with an error in a change of 23%, against a bar of 9% and 39% for predicting no change", "least_change_taken_as_resolved": "26%"}, "mean bond length": {"bar": "missed, with an error in a change of 2.7% among films, against a bar of 2% and 22% for predicting no change", "least_change_taken_as_resolved": "4%"}, "mean coordination number": {"bar": "missed, with an error in a change of 13% (15% among films), against a bar of 10% and 69% for predicting no change", "least_change_taken_as_resolved": "17%"}}}, "atoms_in_the_cell": {"Al": 30, "Hf": 5, "Mg": 5, "O": 60}, "density_g_per_cm3": 4.255, "youngs_modulus_gpa": 168.894, "mean_coordination": 4.925, "mean_bond_length_angstrom": 1.895, "formation_energy_ev_per_atom": -3.283, "bulk_modulus_gpa": 131.272, "shear_modulus_gpa": 65.688, "failures": [], "structure_from_the_learned_potential": {"cubic_cell_side_angstrom": 10.283, "positions_angstrom": {"Al": [[9.099, 9.645, 4.477], [9.884, 7.104, 2.728], [0.386, 9.995, 8.398], [4.849, 6.733, 2.869], [1.331, 3.386, 1.759], [2.459, 2.41, 7.934], [2.078, 6.353, 1.125], [4.181, 9.375, 6.523], [8.742, 6.022, 0.214], [6.529, 5.539, 7.458], [3.0, 8.793, 9.627], [7.905, 3.395, 9.153], [6.802, 1.681, 1.623], [6.978, 7.872, 9.502], [8.909, 6.165, 5.293], [3.995, 2.892, 0.42], [2.987, 4.959, 3.981], [6.06, 5.122, 0.671], [3.507, 1.983, 4.924], [4.47, 9.639, 2.218], [0.511, 2.618, 4.17], [1.23, 4.779, 6.583], [8.604, 4.155, 2.68], [9.506, 1.361, 0.973], [0.573, 4.193, 9.492], [4.278, 6.064, 9.345], [4.158, 6.778, 6.035], [1.617, 10.262, 3.373], [7.233, 8.313, 6.189], [6.052, 0.567, 4.494]], "Hf": [[9.644, 2.028, 6.795], [0.967, 7.784, 5.749], [6.089, 4.16, 4.165], [5.773, 2.592, 7.028], [7.689, 0.343, 8.701]], "Mg": [[4.878, 0.432, 9.57], [9.447, 7.014, 8.078], [2.079, 0.932, 0.505], [7.392, 9.05, 1.781], [10.276, 9.03, 0.827]], "O": [[9.019, 8.129, 5.623], [7.118, 3.15, 2.612], [9.236, 0.154, 7.358], [6.01, 4.426, 6.127], [0.513, 2.546, 0.252], [0.578, 8.376, 7.626], [5.421, 8.199, 6.094], [8.199, 4.793, 4.31], [2.823, 2.429, 1.61], [0.675, 0.378, 1.889], [7.673, 6.301, 8.71], [3.32, 1.94, 9.353], [8.187, 0.626, 1.986], [0.556, 3.389, 5.783], [4.432, 0.436, 5.327], [7.322, 9.783, 5.012], [5.807, 0.805, 7.931], [7.768, 2.197, 7.542], [1.955, 1.515, 4.247], [6.288, 2.218, 5.07], [2.495, 5.632, 5.664], [5.541, 8.246, 2.429], [7.694, 4.55, 0.326], [4.1, 3.482, 4.104], [5.461, 2.003, 0.537], [0.888, 7.51, 1.616], [4.723, 6.131, 7.654], [10.196, 5.95, 6.621], [9.528, 3.568, 8.419], [7.447, 8.694, 7.947], [2.947, 7.041, 9.959], [5.669, 0.6, 2.769], [7.385, 6.49, 6.185], [4.697, 6.025, 4.497], [0.651, 9.361, 4.54], [9.172, 5.675, 1.953], [8.369, 7.757, 0.408], [7.963, 1.983, 10.233], [4.443, 4.576, 0.065], [9.902, 2.917, 2.555], [1.479, 9.581, 9.752], [9.565, 1.334, 4.855], [3.195, 6.124, 2.509], [6.554, 9.559, 10.155], [3.08, 9.441, 3.166], [1.564, 4.045, 3.435], [6.337, 3.998, 8.487], [10.174, 5.866, 9.535], [3.64, 2.547, 6.635], [3.77, 9.799, 0.606], [1.622, 4.735, 0.659], [8.934, 8.572, 2.954], [9.469, 0.036, 9.849], [5.695, 6.74, 10.19], [3.855, 9.371, 8.245], [1.819, 4.088, 8.136], [5.924, 5.416, 2.386], [1.128, 1.279, 7.699], [2.955, 8.151, 5.987], [0.117, 6.519, 4.263]]}}, "structure_relaxed_by_dft": {"cubic_cell_side_angstrom": 10.28, "positions_angstrom": {"Al": [[9.096, 9.651, 4.477], [9.877, 7.104, 2.725], [0.384, 9.998, 8.393], [4.852, 6.723, 2.869], [1.332, 3.384, 1.756], [2.458, 2.406, 7.927], [2.076, 6.353, 1.13], [4.188, 9.371, 6.529], [8.735, 6.022, 0.202], [6.532, 5.54, 7.467], [2.994, 8.789, 9.627], [7.904, 3.392, 9.146], [6.804, 1.676, 1.621], [6.973, 7.87, 9.503], [8.913, 6.166, 5.291], [3.992, 2.883, 0.419], [2.986, 4.954, 3.977], [6.058, 5.099, 0.662], [3.509, 1.982, 4.918], [4.47, 9.629, 2.22], [0.511, 2.623, 4.17], [1.232, 4.778, 6.579], [8.6, 4.157, 2.671], [9.505, 1.364, 0.97], [0.575, 4.193, 9.486], [4.271, 6.058, 9.342], [4.162, 6.778, 6.03], [1.618, 10.259, 3.376], [7.237, 8.313, 6.188], [6.048, 0.568, 4.494]], "Hf": [[9.63, 2.025, 6.788], [0.965, 7.783, 5.747], [6.092, 4.159, 4.164], [5.765, 2.602, 7.027], [7.681, 0.348, 8.703]], "Mg": [[4.871, 0.43, 9.566], [9.445, 7.015, 8.073], [2.079, 0.931, 0.504], [7.387, 9.048, 1.786], [10.266, 9.027, 0.823]], "O": [[9.02, 8.131, 5.625], [7.121, 3.142, 2.612], [9.227, 0.154, 7.357], [6.037, 4.427, 6.13], [0.51, 2.551, 0.247], [0.574, 8.378, 7.628], [5.425, 8.196, 6.087], [8.195, 4.804, 4.304], [2.819, 2.42, 1.608], [0.679, 0.378, 1.889], [7.679, 6.299, 8.722], [3.315, 1.931, 9.35], [8.188, 0.618, 1.977], [0.545, 3.391, 5.783], [4.43, 0.432, 5.328], [7.322, 9.786, 5.019], [5.793, 0.808, 7.928], [7.755, 2.197, 7.535], [1.95, 1.513, 4.252], [6.269, 2.22, 5.065], [2.505, 5.625, 5.66], [5.546, 8.236, 2.427], [7.702, 4.54, 0.329], [4.096, 3.484, 4.104], [5.458, 1.995, 0.538], [0.884, 7.511, 1.614], [4.722, 6.131, 7.651], [10.205, 5.958, 6.619], [9.526, 3.564, 8.409], [7.434, 8.694, 7.949], [2.947, 7.04, 9.968], [5.672, 0.59, 2.766], [7.403, 6.491, 6.208], [4.711, 6.019, 4.499], [0.651, 9.365, 4.544], [9.158, 5.684, 1.948], [8.372, 7.763, 0.405], [7.956, 1.98, 10.227], [4.432, 4.567, 0.06], [9.901, 2.919, 2.549], [1.478, 9.587, 9.75], [9.558, 1.333, 4.842], [3.192, 6.122, 2.515], [6.545, 9.557, 10.157], [3.082, 9.433, 3.172], [1.562, 4.042, 3.433], [6.335, 4.0, 8.495], [10.173, 5.863, 9.524], [3.633, 2.547, 6.626], [3.767, 9.79, 0.61], [1.618, 4.738, 0.66], [8.926, 8.568, 2.959], [9.468, 0.039, 9.839], [5.694, 6.726, 10.182], [3.86, 9.357, 8.25], [1.823, 4.086, 8.13], [5.914, 5.398, 2.377], [1.127, 1.277, 7.686], [2.956, 8.149, 5.992], [0.124, 6.525, 4.259]]}}, "run_times": ["melt and quench on the learned potential PET-MAD-S 1.6 (with VASP's single points, to correct its pressure), 6 runs (100 to 103 atoms): 7,081 to 8,175 s each on 4 vCPUs (AMD EPYC).", "r²SCAN+rVV10 relaxation in VASP, 6 runs (100 to 103 atoms): 232 to 956 s each on 16 vCPUs (AMD EPYC, Intel Xeon).", "r²SCAN response to a field in VASP, 4 runs (100 to 103 atoms): 587 to 1,824 s each on 16 vCPUs (AMD EPYC, Intel Xeon).", "r²SCAN+rVV10 force constants in VASP, 4 runs (100 to 103 atoms): 550 to 1,174 s each on 16 vCPUs (AMD EPYC, Intel Xeon).", "r²SCAN+rVV10 elastic constants in VASP, 6 runs (100 to 103 atoms): 556 to 1,802 s each on 16 vCPUs (AMD EPYC, Intel Xeon).", "HSE06 levels in VASP, 4 runs (100 to 103 atoms): 139 to 210 s each on 16 vCPUs (AMD EPYC, Intel Xeon).", "r²SCAN optical spectrum in VASP, 4 runs (100 to 103 atoms): 403 to 924 s each on 16 vCPUs (AMD EPYC, Intel Xeon)."]}